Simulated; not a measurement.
{"formula": "Cu2GeTe2Se", "space_group": "Cmc2_1", "property": "plasma frequency and Fermi velocity", "method": {"name": "r²SCAN+rVV10", "program": "The DFT code and BoltzTraP2 26.3.1", "known_error": "In our tests on 28 metals, its plasma frequencies missed the measured ones by 13% in the median and were mostly too high, most of all in the magnets Fe and FeSn, at 1.7 and 2.6 times the measured."}, "notes": ["BoltzTraP2 interpolated the bands from 823 irreducible k-points. The sums over the Fermi surface are at 300 K, without spin–orbit coupling. The plasma frequency is Drude's, unscreened. All electrons are taken to have one mean free path λ, which isn't calculated. Correlations that make electrons heavier are left out.", "The remaining notes are on the crystal's structure and ground state.", "r²SCAN+rVV10 puts Cu's and Ag's filled d levels too high, so such a compound's gap is typically 0.6 to 1.1 eV too narrow, and can close."], "caution": "Some of these results are doubtful; see the notes after them.", "structure": {"cell": {"a": 12.38, "b": 7.05, "c": 6.774}, "sites": [["Cu", "8b", 0.1579, 0.1754, 0], ["Ge", "4a", 0, 0.3412, 0.4982], ["Te", "8b", 0.1693, 0.1661, 0.6251], ["Se", "4a", 0, 0.3291, 0.1227]], "relaxed_in": "r²SCAN+rVV10", "starting_structure": "a calculated one from the Alexandria database"}, "values": {"plasma_frequency_eV": 0.35, "rms_fermi_velocity_1e5_m_per_s": 1.66, "resistivity_times_mean_free_path_1e-16_ohm_m2": 744, "lowest_plasma_frequency_eV": 0.32, "highest_plasma_frequency_eV": 0.37, "resistivity_times_mean_free_path_along_best_axis_1e-16_ohm_m2": 627, "resistivity_times_mean_free_path_along_worst_axis_1e-16_ohm_m2": 895}, "ground_state": {"method": "r²SCAN+rVV10", "program": "dft", "energy_above_hull_meV_per_atom": 48, "magnetic_order": "none"}, "notes_on_the_results": {"notes": ["The plasma frequency is 0.37 eV along c, 0.35 along b and 0.32 along a, with a root mean square of 0.35. On their own k-mesh, these sums have 0.041 states per eV and atom at the Fermi level.", "The resistivity times λ is 627 × 10⁻¹⁶ Ω m² along c, 758 along b and 895 along a, with a harmonic mean of 744.", "In this method it has few carriers, whose number rests on a slight overlap of the bands, so these figures are only rough."]}, "run_times": {"this_property": ["r²SCAN+rVV10 single point with band energies, 7 runs (12 atoms, 144 k-points): from 20 s (bands at 58 k-points) to 66 s (bands at 823 k-points) on 16 vCPUs (AMD EPYC), summing to 5.3 min.", "BoltzTraP2, band interpolation and Boltzmann transport, 4 runs (12 atoms): from 2 s (6 bands, 137 irreducible k-points) to 4 s (6 bands, 823 irreducible k-points) on 4 vCPUs (Intel Xeon), summing to 11 s.", "Together these used 86 vCPU-minutes."]}}